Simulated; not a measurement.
{"property": "migration barrier of a dopant or an impurity", "host": "Ga2O3", "host_structure": "β-phase", "guest": "Ge", "defect": "interstitial Ge", "charge": 2, "unpaired_electrons": 0, "choice_of_charge": "A rough first look in r²SCAN tried the charges +4, +2 and 0. This one was taken as the lowest of those over part of the gap. It needn't be the stable one at a given Fermi level.", "definition": "The highest point of the lowest path that was found on which the guest can travel without end in at least one direction, counted from the defect's lowest form (a form is a relaxed local minimum), at a fixed charge and spin. As for diffusion in equilibrium, the path needn't pass through that form, though a guest that starts there has to get out of it first. The guest may take a host atom's site while that atom stays beside it (within 3.3 Å for the lowest form, unless the path has a lower one, and about 4.5 Å on the way, or 0.3 Å more in the larger cell). It leaves out the energy to form the defect, and any trapping at others.", "method": "Plane-wave PAW DFT in our DFT code, on the host's r²SCAN lattice, with the supercell fixed and all atoms free. Forms were relaxed from many starts and joined by climbing-image elastic bands, in r²SCAN at 420 eV, in 90 sites with one mean-value k-point. The search then went on from its low forms and hops in 240 sites with one mean-value k-point. In all it took 184 relaxations and 202 bands in r²SCAN. r²SCAN's barrier is from single points on the deciding structures, at 520 eV with 2×2×2 k-points. HSE06's adds to each of those the change from r²SCAN to HSE06 in the 90-site cell, where both relaxed the forms and the bands. HSE06 had no search of its own. The barrier has no spin polarisation. Single points at 420 eV, with the searches' k-points, then tested the lowest form and the highest saddle against r²SCAN's triplet and, if that lay under 2.5 eV above, against a start with opposite spins. Warnings about magnetism can come from those. A charged cell has a uniform background, and no correction, which would nearly cancel in a barrier. There is no zero-point, thermal, spin–orbit or added dispersion term.", "known_errors": "Against measured barriers of interstitials, r²SCAN missed 13 in covalent semiconductors, mostly silicon, by 0.11 eV on average (at worst 0.75 too low); 5 of H, Li and He in TiO₂, SnO₂ and In₂O₃ by 0.42 eV on average (at worst 1.15 too low); and 10 loosely measured ones, most in nitrides, by 0.43 eV on average (at worst 1.15 too low). HSE06 did about as well. None was of a halogen or in HfO₂, ZrO₂ or Al₂O₃, and a measured barrier can include trapping or be along a harder direction. The search can miss a lower form or path. A second one, with other random starts and twice the effort, moved 3 of 97 barriers by over 0.1 eV. VASP, on the same structures, came within 0.02 eV of 18 r²SCAN barriers of closed-shell defects in hosts with a gap, on average, and 0.11 at worst.", "migration_barrier_eV": {"r2SCAN": 0.8, "HSE06": 0.83}, "r2SCAN_barrier_is_for_travel": "along [0 1 0]", "directions": {"about": "These are r²SCAN's as relaxed, and those by extent count from form A. Directions and planes are in the conventional cell, and stand for their equivalents, which together may span more dimensions than one path does. All but the lowest had a lighter search, and so are upper bounds.", "r2SCAN_barriers_by_extent_of_travel_eV": {"along [0 1 0]": 0.8, "within the (1 0 0) plane": 1.85, "in all three dimensions": 1.95}}, "path": {"about": "Structures and energies here are r²SCAN's as relaxed, before the final single points, and energies count from form A. A letter stands for all of a form's copies by symmetry, and a hop may be taken either way. Up to five of the lowest forms are listed, with those on the path. Other atoms than those named may lie well off their sites.", "forms": {"A": {"r2SCAN_energy_eV": 0.0, "is": "Ge 0.8 Å from a site of Ga, with a displaced Ga atom 2.3 Å from it. Nearest to the guest are 3 O at 1.80 to 1.86 Å."}, "B": {"r2SCAN_energy_eV": 0.09, "is": "Ge 0.9 Å from a site of Ga, with a displaced Ga atom 2.2 Å from it. Nearest to the guest are 3 O at 1.82 Å and 1 Ga at 2.23 Å."}, "C": {"r2SCAN_energy_eV": 0.43, "is": "Ge between the sites. Nearest to the guest are 3 O at 1.83 to 1.97 Å."}, "D": {"r2SCAN_energy_eV": 0.45, "is": "Ge between the sites. Nearest to the guest are 3 O at 1.82 to 1.88 Å."}, "E": {"r2SCAN_energy_eV": 0.56, "is": "Ge between the sites. Nearest to the guest are 3 O at 1.76 to 1.90 Å."}, "F": {"r2SCAN_energy_eV": 0.64, "is": "Ge between the sites. Nearest to the guest are 3 O at 1.73 to 1.91 Å."}}, "hops": [{"hop": 1, "between": ["E", "E"], "largest_moves": "Ge by 0.7 Å, O by 0.6 Å and O by 0.6 Å", "r2SCAN_energies_along_it_eV": [0.56, 0.69, 0.8, 0.69, 0.56], "is_the_highest": true}, {"hop": 2, "between": ["E", "F"], "largest_moves": "Ge by 0.9 Å", "r2SCAN_energies_along_it_eV": [0.56, 0.67, 0.79, 0.69, 0.64]}, {"hop": 3, "between": ["F", "F"], "largest_moves": "Ge by 0.6 Å", "r2SCAN_energies_along_it_eV": [0.64, 0.66, 0.66, 0.65, 0.64]}], "a_sequence_of_hops_that_repeats": [1, 2, 3, 2], "at_the_highest_saddle": "Nearest to the guest are 3 O at 1.77 to 1.90 Å.", "r2SCAN_top_of_the_lowest_path_found_that_passes_through_A_as_relaxed_eV": 1.51}, "r2SCAN_as_relaxed_by_sites_in_the_supercell_eV": {"90": 0.86, "240": 0.8, "90, for the larger cell's form and saddle": 0.86}, "structures": {"about": "The cells are the host's r²SCAN ones. The atoms are those within 4.5 Å of the guest, in Å from it, as r²SCAN relaxed them. The saddle needn't lie beside the lowest form.", "space_group": "C2/m (12)", "conventional_cell_ang": [[12.255, 0.0, 0.0], [0.0, 3.039, 0.0], [-1.386, 0.0, 5.64]], "supercell_ang": [[13.641, 0.0, -5.64], [-2.772, 9.117, 11.281], [-2.772, -9.117, 11.281]], "lowest_form": ["Ge 0.00 0.00 0.00", "O -1.64 0.00 -0.75", "O 0.31 -1.53 1.01", "O 0.31 1.53 1.01", "Ga 1.71 0.00 -1.50", "O -1.87 0.00 1.91", "O 2.78 0.00 0.15", "O 1.13 -1.77 -1.91", "O 1.13 1.77 -1.92", "Ga -1.01 1.57 2.37", "Ga -1.01 -1.57 2.37", "Ga -2.48 1.61 -1.14", "Ga -2.48 -1.61 -1.14", "Ga 0.60 3.09 -0.55", "Ga 0.60 -3.09 -0.55", "Ga 2.40 1.53 1.61", "Ga 2.40 -1.53 1.61", "O 2.00 0.00 2.70", "O -1.31 3.01 -0.84", "O -1.31 -3.01 -0.84", "O -0.53 0.00 -3.64", "O 2.46 2.97 0.18", "O 2.46 -2.97 0.18", "Ga 0.39 1.59 -3.59", "Ga 0.39 -1.59 -3.59", "O -3.70 1.55 0.24", "O -3.70 -1.55 0.24", "O -1.94 3.07 1.94", "O -1.94 -3.07 1.94", "Ga -3.83 0.00 1.61", "O 3.29 0.00 -2.66", "O -2.81 1.53 -2.92", "O -2.81 -1.53 -2.92", "O -0.42 1.52 4.06", "O -0.42 -1.52 4.06", "Ga 4.29 0.00 -1.00"], "highest_saddle": ["Ge 0.00 0.00 0.00", "O -1.77 0.00 0.09", "O 0.88 1.44 -0.88", "O 0.88 -1.44 -0.88", "Ga 1.49 -1.51 1.15", "Ga 1.49 1.51 1.15", "Ga 1.43 0.00 -2.31", "O -0.02 1.57 2.29", "O -0.02 -1.57 2.29", "O -0.68 0.00 -2.73", "O 2.53 0.00 1.30", "Ga -2.28 0.00 -1.77", "Ga -2.00 -1.62 1.65", "Ga -2.00 1.62 1.65", "O -1.55 -3.00 0.38", "O -1.55 3.00 0.38", "O -2.07 0.00 2.85", "O 3.19 0.00 -1.67", "Ga -0.16 0.00 3.68", "Ga 1.21 -3.07 -2.07", "Ga 1.21 3.07 -2.07", "O -3.09 -1.60 -1.77", "O -3.09 1.60 -1.77", "Ga -2.02 -3.04 -1.40", "Ga -2.02 3.04 -1.40", "O 1.41 1.52 -3.48", "O 1.41 -1.52 -3.48", "O 2.37 -3.07 1.19", "O 2.37 3.07 1.19", "O -0.67 -3.00 -2.70", "O -0.67 3.00 -2.70", "O -3.83 -1.52 1.17", "O -3.83 1.52 1.17", "O 1.76 0.00 3.94", "Ga -0.53 -1.52 -4.16", "Ga -0.53 1.52 -4.16"]}, "warnings_in_any_run_including_those_set_aside": {"cutoff_below_recommended": "The cutoff of 420 eV is below the recommended 500 eV.", "neb_end_point": "The last end point is at least 0.123 eV higher than another geometry on the same side of the energy maximum, so the barrier from this end point is underestimated.", "barrier_in_doubt": "The path is highest at an end point, so it has no barrier, to the accuracy of force_tolerance."}, "run_times": ["a first look at one charge, with several r²SCAN relaxations side by side, in our DFT code (91 atoms): 250 s on 16 vCPUs (AMD EPYC).", "a stretch of the search, which is many r²SCAN relaxations and elastic bands, in our DFT code, 6 runs (91 to 241 atoms): 4,060 to 6,455 s each on 16 vCPUs (AMD EPYC).", "r²SCAN single point, in our DFT code, 2 runs (91 atoms): 19 to 23 s each on 16 vCPUs (AMD EPYC).", "r²SCAN single point, at the higher cutoff and on the finer mesh, in our DFT code, 7 runs (241 atoms): 242 to 287 s each on 16 vCPUs (AMD EPYC).", "relaxations in r²SCAN and then in HSE06, in our DFT code, 2 runs (91 atoms): 90 to 113 s each on 16 vCPUs (AMD EPYC).", "elastic bands in r²SCAN and then in HSE06, with their ends' relaxations, in our DFT code, 5 runs (91 atoms): 359 to 681 s each on 16 vCPUs (AMD EPYC).", "HSE06 single point, in our DFT code (91 atoms): 64 s on 16 vCPUs (AMD EPYC).", "r²SCAN single points that test a closed shell against spin-polarised states, in our DFT code, 3 runs (91 to 241 atoms): 49 to 222 s each on 16 vCPUs (AMD EPYC)."]}